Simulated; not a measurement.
{"formula": "K4BaPu3O12", "space_group": "Im-3m", "property": "effective masses", "method": {"name": "r²SCAN without spin–orbit coupling or phonons, as the bare bands' conductivity masses, averaged over each edge's carriers at 300 K", "program": "The DFT code and BoltzTraP2 26.3.1", "known_error": "We have no test on magnets or on bands as narrow as its electrons', whose masses depend strongly on the functional, and whose real carriers often hop as small polarons."}, "notes": ["The distance to the next band is the least at one k-point, among the states within 0.1 eV of the edge.", "A density-of-states mass is that of one band with both spins which would hold as many carriers.", "The moments are held in their order, which a real crystal may have lost at 300 K. Another order, even of nearly the same energy, can halve or double a heavy mass.", "In reality an actinide's 5f bands are much changed by spin–orbit coupling and by correlation, which are left out, so the figures for any edge that is made of them are only a rough guide.", "The remaining notes are on the crystal's structure and ground state.", "A partly filled 5f shell has several states in r²SCAN, and a calculation can end in one that is up to 0.1 eV per atom above the lowest, with another gap and another ranking of the magnetic orders.", "r²SCAN puts the filled 5f levels of plutonium too high and the empty ones too low, so the real gap may be much wider than r²SCAN's, as it was by 1.5 to 2 eV in our tests of three dioxides.", "The ground state's two gaps alone don't show whether spin–orbit coupling has inverted the bands.", "With spin–orbit coupling a gap in r²SCAN is usually too narrow, unless the bands are inverted, so it needn't be nearer the real one than the gap without.", "r²SCAN can choose the wrong magnetic order, or give one to a crystal that really has none."], "caution": "Some of these results are doubtful; see the notes after them.", "values": {"electron_mass_mₑ": 3.4, "electron_density_of_states_mass_mₑ": 10, "effective_density_of_conduction_states_at_300_K_per_cm3": 8.1e+20, "conduction_bottom_at": "N", "distance_to_the_next_conduction_band_of_its_spin_eV": 0.0, "distance_to_the_conduction_bottom_of_the_other_spin_eV": 1.08, "hole_mass_mₑ": 1.4, "hole_density_of_states_mass_mₑ": 1.3, "effective_density_of_valence_states_at_300_K_per_cm3": 3.7e+19, "valence_top_at": "P", "distance_to_the_next_valence_band_of_its_spin_eV": 0.24, "distance_to_the_valence_top_of_the_other_spin_eV": 1.17}, "structure": {"cell": {"a": 8.734}, "sites": [["K", "8c", 0.25, 0.25, 0.25], ["Ba", "2a", 0, 0, 0], ["Pu", "6b", 0, 0.5, 0.5], ["O", "12d", 0.25, 0, 0.5], ["O", "12e", 0.2859, 0, 0]], "relaxed_in": "r²SCAN", "starting_structure": "a calculated one from the Alexandria database"}, "ground_state": {"method": "r²SCAN", "program": "dft", "energy_above_hull_meV_per_atom": 39, "magnetic_order": "ferromagnetic"}, "notes_on_the_results": {"notes": ["Spin–orbit coupling, which is left out, takes much of r²SCAN's gap, so the real masses may be far from these, and even several times lighter.", "HSE06 puts the conduction bottom at H, so the electrons' masses may differ from these.", "The gap of these bands, 0.42 eV, is well under HSE06's, 2.01, so their edges may be other states than the real ones, or have other shapes.", "A check of the slopes at some points suggests that the interpolation makes the electrons about 8% too heavy.", "The remaining notes are on the crystal's structure and ground state.", "The ground state's moments on plutonium are the spins alone, without the orbital moments that spin–orbit coupling brings. The real moments on plutonium, and their order, may be quite different, or they may vanish."]}, "run_times": {"this_property": ["r²SCAN single point with band energies, 7 runs (20 atoms, 256 k-points, spin-polarised): from 16 s (bands at 1 k-point) to 2.8 min (bands at 320 k-points) on 16 vCPUs, summing to 10 min.", "BoltzTraP2, band interpolation and Boltzmann transport (20 atoms, 9 bands, 451 irreducible k-points): 11 s on 4 vCPUs (Intel Xeon).", "Together these used 2.8 vCPU-hours."]}}